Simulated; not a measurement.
{"formula": "K2CuGa3Se6", "space_group": "C2/c", "property": "the gap in a hybrid whose exact exchange follows the crystal's screening at every distance", "method": {"name": "a range-separated dielectric-dependent hybrid, starting from the crystal as relaxed in r²SCAN+rVV10", "program": "dft", "run_in": "DD-RSH-CAM with spin–orbit coupling", "in_general": "DD-RSH-CAM (Chen et al., 2018, Phys. Rev. Materials 2, 073803) has full exact exchange at short range, and at long range a share 1/ε∞, by r²SCAN. Elements beyond Ni bring spin–orbit coupling, except beside some lanthanides. Zero-point motion is omitted. On 37 semiconductors without O or Cu, at measured cells, its mean error was 0.16 eV, and plain HSE06's 0.22. Many oxides' gaps are 0.5 to 1 eV too wide. The DFT code gives the permittivity, the screening and the levels. Our own scripts fit the range, and find the band edges, taking levels between the k-mesh's points from a like hybrid of shorter range.", "caveats": ["In our tests DD-RSH-CAM gives Cu₂O its measured gap, but makes those of CuCl, CuBr and CuI 0.5 to 0.8 eV too wide."]}, "notes": ["In our tests DD-RSH-CAM gives Cu₂O its measured gap, but makes those of CuCl, CuBr and CuI 0.5 to 0.8 eV too wide."], "structure": {"cell": {"a": 10.986, "b": 11.01, "c": 20.649, "beta": 97.7}, "sites": [["K", "8f", 0.0861, 0.1924, 0.0811], ["K", "8f", 0.1706, 0.4331, 0.4187], ["Cu", "8f", 0.2505, 0.3129, 0.2501], ["Ga", "4e", 0, 0.0576, 0.25], ["Ga", "4e", 0, 0.5679, 0.25], ["Ga", "8f", 0.0336, 0.1874, 0.8817], ["Ga", "8f", 0.2173, 0.437, 0.6192], ["Se", "8f", 0.0867, 0.3003, 0.5484], ["Se", "8f", 0.1008, 0.4336, 0.1814], ["Se", "8f", 0.114, 0.0569, 0.6798], ["Se", "8f", 0.1349, 0.1922, 0.3186], ["Se", "8f", 0.1497, 0.3177, 0.82], ["Se", "8f", 0.1887, 0.0741, 0.9518]], "relaxed_in": "r²SCAN+rVV10", "starting_structure": "a measured one from the Crystallography Open Database"}, "values": {"band_gap_by_DD-RSH-CAM_in_eV": 3.14, "excess_of_the_least_direct_gap_over_the_band_gap_by_DD-RSH-CAM_in_eV": 0, "electronic_permittivity_by_r²SCAN": 5.52, "inverse_range_of_the_screening_in_Å⁻¹": 1.18}, "notes_on_the_results": {"notes": ["The DFT code calculated the crystal as relaxed in r²SCAN+rVV10, with no atom moved, and made its orbitals self-consistent in the dielectric-dependent hybrid DD-RSH-CAM. Here its share of exact exchange falls from 100% at short range to 18.1% at long range, and the rest is PBE's. The share is half way down when two electrons are 0.40 Å apart.", "The share at long range is the inverse of the electronic permittivity, which by perturbation theory in r²SCAN is 5.52, the mean of the principal values 4.92, 5.82 and 5.82.", "The inverse range, μ = 1.18 Å⁻¹, is fitted to the screening, as calculated at 2792 wavevectors in the random-phase approximation on r²SCAN's bands.", "Band gap in DD-RSH-CAM, with spin–orbit coupling: 3.14 eV, direct, at Γ. Without the coupling the band gap is 3.26 eV."]}, "run_times": {"this_calculation": ["r²SCAN DFPT permittivity and Born charges with their ground state (48 atoms, 16 k-points, further k-points of its own for the field's response): 14 min on 16 vCPUs (Intel Xeon).", "RPA@r²SCAN dielectric matrix at one q-point with its ground state (48 atoms, 1 k-point, 5,162 empty bands, 100 eV screening cutoff): 7.0 min on 16 vCPUs (AMD EPYC).", "DD-RSH-CAM single point (48 atoms, 9 k-points): 10 min on 32 vCPUs (AMD EPYC).", "DD-RSH-CAM's screened stand-in single point with band energies (48 atoms, 9 k-points, bands at 1 k-point): 17 min on 32 vCPUs (Intel Xeon).", "r²SCAN+SOC single point with band energies (48 atoms, 9 k-points, with a search for the band edges over many further k-points): 92 s on 16 vCPUs (AMD EPYC).", "DD-RSH-CAM+SOC single point (48 atoms, 9 k-points): 1.7 h on 32 vCPUs (AMD EPYC).", "Together these used 75 vCPU-hours."]}}